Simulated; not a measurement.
{"formula": "Sc4SnTe3", "space_group": "I4/mmm", "property": "orbital make-up of the electronic states", "method": {"name": "r²SCAN+rVV10, with Löwdin's projections of the states", "program": "our DFT code", "known_error": "In our tests on 61 crystals, our DFT code and VASP agreed within 0.05 eV on a centre and 1 point on a share nine times in ten, but another choice of orbitals often changes a share by 10 to 60% of itself, and typically moves a centre by 0.1 eV, or by 0.3 for an early metal's d and 0.7 for a metal's p."}, "notes": ["Our DFT code projects the states on free atoms' orbitals, made orthogonal by Löwdin's method, and our own script averages over energy, so counts and shares are approximate.", "A shell's centre is the mean energy of the middle 80% of its filled states, over all its element's atoms, and its marks are the means around their 10% and 90% points. Its count includes its share of the bonds, so a formally empty shell has one too.", "Energies are from the Fermi level, and states are counted down to −17 eV. A shell may have gaps between its marks, so its centre is a mean and needn't be a level. Weight in a distant band can pull a mark far out, and the centre too.", "Densities of states are of both spins, and are converged to about 5%, except beside narrow peaks and in dips. Those at the Fermi level are averaged over about 0.1 eV, so beside a steep edge they take in its tail.", "The rest of the states lies in shells that aren't named, such as most elements' outer s, or in no orbital, as between the atoms. Most metals' empty p shells aren't projected on, so their neighbours' counts and shares take in part of that weight.", "The d shell of Sc is wide enough to take in part of the neighbours' states, so its weight in the filled states and at the Fermi level can be too high.", "These states are calculated without spin–orbit coupling, which would split Sn 5p and Te 5p."], "values": {"filled_shells": {"Sc 3d": {"electrons_per_atom": 1.9, "centre_eV": -2.73, "lower_mark_eV": -7.0, "upper_mark_eV": -0.3}, "Sn 5s": {"electrons_per_atom": 1.5, "centre_eV": -7.85, "lower_mark_eV": -8.2, "upper_mark_eV": -5.6}, "Sn 5p": {"electrons_per_atom": 3.4, "centre_eV": -2.2, "lower_mark_eV": -4.9, "upper_mark_eV": -1.4}, "Te 5s": {"electrons_per_atom": 1.7, "centre_eV": -12.8, "lower_mark_eV": -13.3, "upper_mark_eV": -12.0}, "Te 5p": {"electrons_per_atom": 4.7, "centre_eV": -4.46, "lower_mark_eV": -5.8, "upper_mark_eV": -3.2}}, "states_at_the_fermi_level_per_eV_per_atom": 0.5, "mean_states_per_eV_per_atom_in_ranges_from_the_fermi_level": {"−1.5 to 0 eV": 0.24, "−0.3 to 0 eV": 0.39, "0 to 0.3 eV": 0.6, "0 to 1.5 eV": 1.54}, "shares_at_the_fermi_level_percent": {"Sc 3d": 86, "Te 5p": 4, "Sn 5p": 3, "the rest": 7}, "states_at_the_fermi_level_per_eV_per_atom_of_its_element": {"Sc 3d": 0.86, "Sn 5s": 0.003, "Sn 5p": 0.11, "Te 5s": 0.004, "Te 5p": 0.058}}, "structure": {"cell": {"a": 5.852, "c": 11.783}, "sites": [["Sc", "4c", 0, 0.5, 0], ["Sc", "4e", 0, 0, 0.2411], ["Sn", "2a", 0, 0, 0], ["Te", "2b", 0, 0, 0.5], ["Te", "4d", 0, 0.5, 0.25]], "relaxed_in": "r²SCAN+rVV10", "starting_structure": "a calculated one from the Alexandria database"}, "ground_state": {"method": "r²SCAN+rVV10", "program": "our DFT code", "energy_above_hull_meV_per_atom": 39, "magnetic_order": "none"}, "notes_on_the_results": {"notes": ["Within 1.5 eV of the Fermi level the density of states, per eV and atom and averaged over about 0.1 eV, is highest (2.93) at the upper end of that range. Within 1.5 eV of the Fermi level it is lowest (0.11) at −1.05 eV."]}, "run_times": {"this_property": ["Our DFT code, r²SCAN+rVV10 single point with density of states (8 atoms, 7×7×7 k-mesh, 13×13×13 k-mesh for the density of states): 28 s on 16 vCPUs (Intel Xeon)."]}}